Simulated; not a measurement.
{"material": "amorphous Si₅₉B₄₁ oxide", "family": "silicate glasses and oxynitrides", "design": {"base": "Si", "second": "B", "second_percent": 41, "third": null, "third_percent": 0, "fourth": null, "fourth_percent": 0, "nitrogen": 0}, "nominal_atomic_percent": {"B": 14.67, "O": 64.22, "Si": 21.11}, "method": "The learned potential PET-MAD-S 1.6 cooled 6 melts of about 100 atoms (starting temperature 4300 to 4500 K) at 120 K/ps, with its pressure corrected to DFT's, to 45% of their starting temperature, and then to 300 K in a few ps. r²SCAN+rVV10 then relaxed each glass's atoms and volume at 0 K. Springs kept the hot anions from pairing. So fast a quench leaves more disorder than a real glass has, and the composition may really crystallise or unmix. VASP then calculated the cells in r²SCAN+rVV10 at one k-point, without spin. A cell counts as relaxed if no force is over 0.15 eV/Å. A learned potential proposes how the ions follow a strain or a field, and directions in which it slides are pinned. That can leave one cell's modulus a fifth too high. The moduli are Voigt's averages, an upper bound. Neighbours are counted within 1.32 times the cation's usual distance to its three nearest anions, and their means are over the cations. The mean bond length averages each kind of bond's median. The formation energy is from the elements' crystals and molecules, whose runs had their own cutoff and k-meshes, with no correction. The electrons' responses are plain r²SCAN's. The spectrum is of independent electrons on a finer mesh, with the empty bands raised by HSE06's shift. Tauc's line is fitted where α is 30,000 to 200,000 per cm, and no gap is given where it ends well below the cells' lowest transitions. The index is at 633 nm, from ε∞ in a finite field, with that spectrum's dispersion.", "check_against_measurements": {"summary": "Against measurements on dense films and bulk glasses of oxides and oxynitrides, this method's mean error, and its root-mean-square error in a change, were: density 1% low and 5% (45 cases); Young's modulus 18% low and 21% (29 cases); index 1% high and 3% (34 cases); dielectric constant κ 3% low and 37% (76 cases); Tauc gap 13% low and 23% (31 cases, and 1 with no value). Over amorphous materials of all sorts, they were 1% high and 2% for 50 bond lengths, and 1% high and 13% for 53 coordination numbers. No formation energy or thermal conductivity was compared.", "properties": {"density": {"bar": "met", "least_change_taken_as_resolved": "12%"}, "Young's modulus": {"bar": "missed, with an error in a change of 21% (23% among films), against a bar of 11% and 64% for predicting no change", "least_change_taken_as_resolved": "26%"}, "refractive index": {"bar": "missed, with an error in a change of 4.1% among films, against a bar of 3.5% and 19% for predicting no change", "least_change_taken_as_resolved": "7%"}, "dielectric constant κ": {"bar": "missed, with an error in a change of 37% (45% among films), against a bar of 15% and 90% for predicting no change", "least_change_taken_as_resolved": "57%"}, "Tauc gap": {"bar": "missed, with an error in a change of 23%, against a bar of 9% and 39% for predicting no change", "least_change_taken_as_resolved": "26%"}, "mean bond length": {"bar": "missed, with an error in a change of 2.7% among films, against a bar of 2% and 22% for predicting no change", "least_change_taken_as_resolved": "4%"}, "mean coordination number": {"bar": "missed, with an error in a change of 13% (15% among films), against a bar of 10% and 69% for predicting no change", "least_change_taken_as_resolved": "17%"}}}, "density_g_per_cm3": {"mean": 2.074, "standard_error": 0.044, "cells": 6}, "youngs_modulus_gpa": {"mean": 43.288, "standard_error": 2.171, "cells": 6}, "refractive_index": {"mean": 1.471, "standard_error": 0.005, "cells": 4}, "static_dielectric_constant": {"mean": 3.671, "standard_error": 0.052, "cells": 4}, "tauc_gap_ev": {"mean": 8.287, "standard_error": 0.065, "cells": 4}, "mean_coordination": {"mean": 3.584, "standard_error": 0.007, "cells": 6}, "mean_bond_length_angstrom": {"mean": 1.533, "standard_error": 0.002, "cells": 6}, "formation_energy_ev_per_atom": {"mean": -2.795, "standard_error": 0.006, "cells": 6}, "reuss_lower_bound_on_youngs_modulus_gpa": 33.107, "neighbours": {"B": {"O": {"number": 2.989, "median_distance_angstrom": 1.368}}, "O": {"B": {"number": 0.685, "median_distance_angstrom": 1.368}, "Si": {"number": 1.312, "median_distance_angstrom": 1.619}}, "Si": {"O": {"number": 4.0, "median_distance_angstrom": 1.619}}}, "spectrum": {"note": "Near and below the gap it includes the defect states that so fast a quench leaves.", "photon_energy_ev": [7.3, 7.8, 8.3, 8.8, 9.3, 9.8, 10.3, 10.8, 11.3], "epsilon_2": [0.0, 0.004, 0.03, 0.148, 0.528, 1.066, 1.463, 1.585, 1.724]}, "notes_on_the_results": {"remarks": ["HSE06's highest filled and lowest empty levels at Γ, which may be a defect's, lie 7.49, 7.41, 7.26, 7.38 eV apart in the cells. It puts the six levels on each side of the gap 1.17 eV further apart, on average, than r²SCAN does.", "Tauc's line is fitted to the cells' mean r²SCAN spectrum of independent electrons, raised by that much, where α is 30,000 to 200,000 cm⁻¹. α first reaches 10,000 cm⁻¹ at 8.40 eV and 100,000 cm⁻¹ at 9.20 eV.", "The cells' own indices are 1.457, 1.479, 1.470, 1.477, and those cells' mean density is 2.132 g/cm³."]}, "run_times": ["melt and quench on the learned potential PET-MAD-S 1.6 (with VASP's single points, to correct its pressure), 2 runs (98 atoms): 6,881 to 7,261 s each on 4 vCPUs (AMD EPYC).", "r²SCAN+rVV10 relaxation in VASP, 6 runs (98 to 103 atoms): 209 to 1,478 s each on 16 vCPUs (AMD EPYC, Intel Xeon).", "r²SCAN response to a field in VASP, 4 runs (98 to 103 atoms): 693 to 1,328 s each on 16 vCPUs (AMD EPYC, Intel Xeon).", "r²SCAN response to a field in VASP (again, by damped steps, as the Born charges had missed their sum rule), 3 runs (98 to 103 atoms): 842 to 2,381 s each on 16 vCPUs (AMD EPYC, Intel Xeon).", "r²SCAN+rVV10 force constants in VASP, 4 runs (98 to 103 atoms): 321 to 613 s each on 16 vCPUs (AMD EPYC, Intel Xeon).", "r²SCAN+rVV10 elastic constants in VASP, 6 runs (98 to 103 atoms): 625 to 2,068 s each on 16 vCPUs (AMD EPYC, Intel Xeon).", "HSE06 levels in VASP, 4 runs (98 to 103 atoms): 84 to 139 s each on 16 vCPUs (AMD EPYC).", "r²SCAN optical spectrum in VASP, 4 runs (98 to 103 atoms): 345 to 473 s each on 16 vCPUs (AMD EPYC, Intel Xeon).", "melt and quench on the learned potential PET-MAD-S 1.6, 4 runs (98 to 103 atoms): 3,128 to 8,639 s each on 4 vCPUs (AMD EPYC, Intel Xeon)."]}